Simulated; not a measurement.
{"formula": "AlN", "space_group": "F-43m", "property": "band gap", "method": {"name": "HSE06, without phonons or spin–orbit coupling, but for the values that name the coupling", "program": "dft"}, "caution": "The crystal's structure or ground state is in some doubt; see the notes after the results.", "values": {"band_gap_eV": 4.55, "gap_type": "indirect", "valence_top_at": "Γ", "conduction_bottom_at": "X", "least_direct_gap_eV": 5.55, "least_direct_gap_at": "Γ", "band_gap_with_spin_orbit_eV": 4.54}, "measured": ["Measured: band gap 5.34 eV (zincblende).", "Measured: band gap 5.34 eV (zinc blende, indirect).", "Measured on AlN (F-43m): smallest direct gap 5.93 eV (film, spectroscopic ellipsometry)."], "structure": {"cell": {"a": 4.37}, "sites": [["Al", "4a", 0, 0, 0], ["N", "4c", 0.25, 0.25, 0.25]], "relaxed_in": "r²SCAN", "starting_structure": "a calculated one from the Materials Cloud three-dimensional crystals database, as copied in the data set Massive Atomic Diversity"}, "ground_state": {"method": "r²SCAN", "program": "dft", "energy_above_hull_meV_per_atom": 24, "band_gap_eV": 3.94, "magnetic_order": "none"}, "notes_on_the_results": {"notes": ["The gap with spin–orbit coupling is HSE06's, less the 0.01 eV that the coupling takes from the gap in r²SCAN on this structure.", "The remaining notes are on the crystal's structure and ground state.", "The crystal lies 24 meV per atom above another structure of this formula, a measured one (COD 9008860) in space group P6_3mc."], "on_the_method": {"known_error": "In our tests on crystals other than halides to which it gave 4 to 6 eV, HSE06 missed 14 measured band gaps by 0.4 eV on average, nearly always too narrow, and 28 edges of absorption by as much, either way."}}, "run_times": {"this_property": ["HSE06 single point with band energies (2 atoms, 6×6×6 k-mesh, bands at 1 k-point): 3 s on 16 vCPUs (AMD EPYC).", "r²SCAN+SOC single point with band energies (2 atoms, 432 k-points, with a search for the band edges): 4 s on 4 vCPUs (Intel Xeon).", "Together these used 64 vCPU-seconds.", "Of these, the runs added for a study of the band edges with spin–orbit coupling used 16 vCPU-seconds."]}}